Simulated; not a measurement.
{"material": "Os(0001) on B-ended ScB₂(11−21) (aluminium diboride structure)", "family": "metal films on borides", "design": {"metal": "Os(0001)", "substrate": "ScB2(11-21):B"}, "interface": "Os(0001) on B-ended ScB₂(11−21) (aluminium diboride structure)", "metal_structure": "hcp", "model": "A clean film on a clean face, at 0 K. It is strained to a common cell with at least six of its atoms to a layer, and never to a smaller one or a multiple of that, even where the two lattices match, so it usually meets the face at many different sites. The work of adhesion is the work to part them, or twice the metal's surface energy if that is less. The contact angle follows from it by the Young–Dupré equation.", "method": "r²SCAN+rVV10 with PAW at 450 eV, in the DFT code. The learned potential PET-MAD searched for the face's reconstruction and the film's placing, and DFT relaxed the lowest that it found, with the ceramic's lower half held and the film's outer layers rigid. There is no dipole correction. Each material's crystal and surface energy, and an insulator's band edges, were calculated once beforehand, and aren't among this design's timed runs.", "check_against_measurements": {"summary": "The work of adhesion was compared with published wetting, mostly read at second hand (Samsonov 1973, Passerone 2006 and 2007, and others). Nearly all is of liquid drops, whose works were divided by 0.78, the median ratio of the liquids' measured tensions to the calculated surface energies. On 18 pairs, changes were 1.21 J/m² off, against 1.36 for predicting none. All 18 were calculated to wet fully, though 13 were measured at over 90°, perhaps on oxidised faces. Each value is then twice the metal's surface energy, whatever the substrate. With one disputed pair, Cu on TiB₂, the method is no better than predicting no change. The height is unchecked. Those pairs are all on TiB₂, ZrB₂ and HfB₂, so the other borides are unchecked, as are films of Sb, Bi and compounds.", "properties": {"work of adhesion": {"bar": "missed, with an error in a change of 1.21 J/m² where at most 0.45 was allowed, and 55% of signs right where 80% were needed", "least_change_taken_as_resolved": "1.3 J/m²"}}}, "warnings": ["This face's ending names its highest atoms, or an ionic crystal's highest cation, which needn't make up its whole outer plane."], "work_of_adhesion_J_per_m2": 4.95, "work_to_part_J_per_m2": 4.95, "work_to_part_before_sides_relax_J_per_m2": 7.0, "work_to_part_by_PET_MAD_J_per_m2": 4.31, "given_back_as_sides_relax_J_per_m2": {"film": 0.24, "ceramic": 1.81}, "contact_angle_degrees": 69, "metal_surface_energy_J_per_m2": 3.64, "ceramic_surface_energy_mean_of_both_faces_J_per_m2": 3.21, "first_layer_above_highest_ceramic_atom_angstrom": 1.56, "first_layer_to_nearest_ceramic_atom": {"Os–B": {"least_angstrom": 2.04, "mean_angstrom": 2.18, "film_atoms": 10, "film_atoms_near_the_least": 10, "near_means_within_angstrom": 0.35}, "Os–Sc": {"least_angstrom": 2.66, "mean_angstrom": 2.98, "film_atoms": 10, "film_atoms_near_the_least": 7, "near_means_within_angstrom": 0.35}}, "in_the_top_angstrom_of_a_cell_of_the_bare_face": "2 B and 1 Sc", "area_angstrom2": 62.8, "film_principal_strains": [-0.0029, -0.0238], "angle_as_laid_between_film_shortest_in_plane_bond_and_face_shortest_repeat_degrees": 19.5, "k_mesh": [5, 2, 1], "crystals": ["ScB₂ is indexed in P6/mmm, with a = 3.139 Å, c = 3.518 Å, as DFT relaxed it. It started from the Crystallography Open Database's entry 1510831, which PET-MAD relaxed first."], "structure_relaxed_by_PET_MAD": {"cell_angstrom": [[4.715, 0.0, 0.0], [-0.023, 13.328, 0.0], [0.0, 0.0, 27.082]], "elements": ["B", "B", "B", "B", "B", "B", "Sc", "Sc", "Sc", "B", "B", "B", "B", "B", "B", "Sc", "Sc", "Sc", "B", "B", "B", "B", "B", "B", "Sc", "Sc", "Sc", "B", "B", "B", "B", "B", "B", "Sc", "Sc", "Sc", "B", "B", "B", "B", "B", "B", "Sc", "Sc", "Sc", "B", "B", "B", "B", "B", "B", "Sc", "Sc", "Sc", "Os", "Os", "Os", "Os", "Os", "Os", "Os", "Os", "Os", "Os", "Os", "Os", "Os", "Os", "Os", "Os", "Os", "Os", "Os", "Os", "Os", "Os", "Os", "Os", "Os", "Os", "Os", "Os", "Os", "Os", "Os", "Os", "Os", "Os", "Os", "Os", "Os", "Os", "Os", "Os"], "positions_angstrom": [[3.514, 13.275, 13.286], [2.007, 4.157, 13.402], [-0.026, 8.211, 13.482], [2.066, 10.253, 13.49], [4.773, 1.246, 13.27], [3.024, 5.666, 13.368], [1.089, 12.518, 12.654], [4.315, 3.658, 12.639], [2.475, 8.025, 12.628], [2.359, 10.567, 11.847], [0.871, 1.694, 11.843], [3.859, 6.079, 11.826], [3.386, 12.102, 11.882], [1.885, 3.168, 11.871], [0.118, 7.556, 11.854], [4.685, 9.976, 11.38], [3.2, 1.142, 11.241], [1.534, 5.54, 11.259], [4.454, 12.404, 10.499], [2.904, 3.521, 10.485], [1.239, 7.956, 10.502], [2.338, 9.447, 10.504], [0.826, 0.563, 10.483], [3.917, 4.988, 10.474], [2.075, 11.85, 9.766], [0.532, 2.975, 9.757], [3.62, 7.408, 9.751], [3.379, 9.817, 9.064], [1.823, 0.932, 9.064], [0.244, 5.374, 9.064], [4.425, 11.298, 9.064], [2.868, 2.412, 9.064], [1.289, 6.855, 9.064], [1.04, 9.25, 8.363], [4.199, 0.364, 8.363], [2.619, 4.807, 8.363], [0.762, 11.668, 7.606], [3.921, 2.782, 7.606], [2.341, 7.225, 7.606], [1.804, 13.145, 7.607], [0.248, 4.26, 7.607], [3.383, 8.702, 7.607], [3.119, 11.11, 6.86], [1.563, 2.225, 6.86], [4.698, 6.668, 6.86], [4.503, 9.096, 6.289], [2.946, 0.211, 6.289], [1.367, 4.654, 6.289], [0.766, 10.481, 6.289], [3.925, 1.596, 6.289], [2.345, 6.038, 6.289], [0.547, 12.925, 5.5], [3.706, 4.04, 5.5], [2.126, 8.483, 5.5], [5.911, 13.716, 15.096], [8.274, 12.291, 15.117], [5.91, 16.33, 15.088], [8.274, 14.964, 14.974], [5.952, 19.009, 14.88], [8.246, 17.668, 15.082], [5.955, 21.716, 15.092], [8.307, 20.313, 15.027], [5.886, 24.375, 15.163], [8.315, 22.995, 14.906], [6.715, 15.014, 17.271], [9.059, 13.678, 17.188], [6.685, 17.693, 17.186], [9.061, 16.329, 17.229], [6.719, 20.336, 17.209], [9.084, 19.012, 17.228], [6.733, 23.016, 17.26], [9.067, 21.68, 17.247], [6.728, 12.359, 17.26], [9.052, 24.315, 17.302], [5.928, 13.678, 19.427], [8.288, 12.345, 19.427], [5.924, 16.344, 19.427], [8.284, 15.011, 19.427], [5.919, 19.009, 19.427], [8.279, 17.676, 19.427], [5.915, 21.675, 19.427], [8.274, 20.342, 19.427], [5.91, 24.34, 19.427], [8.27, 23.007, 19.427], [6.712, 15.011, 21.582], [9.072, 13.678, 21.582], [6.707, 17.676, 21.582], [9.067, 16.344, 21.582], [6.703, 20.342, 21.582], [9.063, 19.009, 21.582], [6.698, 23.008, 21.582], [9.058, 21.675, 21.582], [6.717, 12.345, 21.582], [9.053, 24.34, 21.582]]}, "structure_relaxed_by_DFT": {"cell_angstrom": [[4.715, 0.0, 0.0], [-0.023, 13.328, 0.0], [0.0, 0.0, 27.082]], "elements": ["B", "B", "B", "B", "B", "B", "Sc", "Sc", "Sc", "B", "B", "B", "B", "B", "B", "Sc", "Sc", "Sc", "B", "B", "B", "B", "B", "B", "Sc", "Sc", "Sc", "B", "B", "B", "B", "B", "B", "Sc", "Sc", "Sc", "B", "B", "B", "B", "B", "B", "Sc", "Sc", "Sc", "B", "B", "B", "B", "B", "B", "Sc", "Sc", "Sc", "Os", "Os", "Os", "Os", "Os", "Os", "Os", "Os", "Os", "Os", "Os", "Os", "Os", "Os", "Os", "Os", "Os", "Os", "Os", "Os", "Os", "Os", "Os", "Os", "Os", "Os", "Os", "Os", "Os", "Os", "Os", "Os", "Os", "Os", "Os", "Os", "Os", "Os", "Os", "Os"], "positions_angstrom": [[3.639, 13.271, 13.317], [1.948, 4.084, 13.376], [-0.038, 8.072, 13.492], [2.562, 10.564, 13.438], [4.88, 1.304, 13.333], [2.934, 5.615, 13.377], [1.157, 12.528, 12.65], [4.286, 3.646, 12.637], [2.422, 8.134, 12.672], [2.397, 10.616, 11.794], [0.863, 1.706, 11.813], [3.817, 6.098, 11.843], [3.416, 12.145, 11.882], [1.864, 3.168, 11.83], [0.093, 7.564, 11.85], [4.68, 9.985, 11.338], [3.21, 1.145, 11.257], [1.525, 5.539, 11.263], [4.484, 12.411, 10.493], [2.897, 3.528, 10.469], [1.232, 7.966, 10.505], [2.336, 9.452, 10.496], [0.824, 0.567, 10.474], [3.904, 4.993, 10.471], [2.087, 11.858, 9.772], [0.528, 2.972, 9.753], [3.617, 7.402, 9.766], [3.379, 9.817, 9.064], [1.823, 0.932, 9.064], [0.244, 5.374, 9.064], [4.425, 11.298, 9.064], [2.868, 2.412, 9.064], [1.289, 6.855, 9.064], [1.04, 9.25, 8.363], [4.199, 0.364, 8.363], [2.619, 4.807, 8.363], [0.762, 11.668, 7.606], [3.921, 2.782, 7.606], [2.341, 7.225, 7.606], [1.804, 13.145, 7.607], [0.248, 4.26, 7.607], [3.383, 8.702, 7.607], [3.119, 11.11, 6.86], [1.563, 2.225, 6.86], [4.698, 6.668, 6.86], [4.503, 9.096, 6.289], [2.946, 0.211, 6.289], [1.367, 4.654, 6.289], [0.766, 10.481, 6.289], [3.925, 1.596, 6.289], [2.345, 6.038, 6.289], [0.547, 12.925, 5.5], [3.706, 4.04, 5.5], [2.126, 8.483, 5.5], [5.764, 13.538, 15.124], [8.144, 12.084, 15.003], [5.789, 16.133, 15.011], [8.15, 14.786, 14.984], [5.851, 18.812, 14.966], [8.134, 17.499, 15.108], [5.836, 21.476, 15.159], [8.183, 20.154, 15.058], [5.82, 24.146, 15.09], [8.204, 22.794, 14.984], [6.61, 14.824, 17.244], [8.951, 13.481, 17.227], [6.594, 17.48, 17.236], [8.966, 16.146, 17.222], [6.624, 20.14, 17.251], [8.987, 18.819, 17.227], [6.63, 22.822, 17.262], [8.985, 21.482, 17.291], [6.616, 12.153, 17.226], [8.963, 24.138, 17.259], [5.829, 13.487, 19.387], [8.189, 12.154, 19.387], [5.824, 16.152, 19.387], [8.184, 14.82, 19.387], [5.82, 18.818, 19.387], [8.179, 17.485, 19.387], [5.815, 21.484, 19.387], [8.175, 20.151, 19.387], [5.81, 24.149, 19.387], [8.17, 22.816, 19.387], [6.612, 14.82, 21.542], [8.972, 13.487, 21.542], [6.608, 17.485, 21.542], [8.968, 16.152, 21.542], [6.603, 20.151, 21.542], [8.963, 18.818, 21.542], [6.598, 22.816, 21.542], [8.958, 21.484, 21.542], [6.617, 12.154, 21.542], [8.954, 24.149, 21.542]]}, "notes_on_the_results": {"warnings": ["The ceramic's top, from which the height is taken, is at its highest B, and 0.21 Å above the bare face's. Of the atoms in its outer 1 Å, 5 of 6 B have risen by 0.11 to 0.30 Å. The rest have kept their heights within 0.1 Å."]}, "run_times": ["search of a film's placings with PET-MAD (94 atoms): 80 s on 16 vCPUs (AMD EPYC).", "r²SCAN+rVV10 relaxation of a slab, 6 runs (40 to 94 atoms): 62 to 619 s each on 16 vCPUs (Intel Xeon)."]}